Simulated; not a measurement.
{"formula": "Cs2AgTaS4", "space_group": "Fddd", "property": "electric field gradients and quadrupole couplings", "method": {"name": "r²SCAN+rVV10", "program": "dft", "known_error": "In our tests on 74 crystals, 83 quadrupole couplings of various elements lay typically 10% from the measured ones, and within 25% four times in five, though small ones can be far off."}, "notes": ["The gradients are for atoms at rest. Vzz is the tensor's principal value of largest size. A coupling is the size of eQVzz/h, for the isotope's tabulated quadrupole moment Q (Stone, IAEA, INDC(NDS)-0833, 2021).", "Spin–orbit coupling is left out, which can move the gradients at and beside Ta. In our tests it moved some heavy elements' by next to nothing, and Bi's in Bi₂Se₃ by over half.", "The remaining notes are on the crystal's structure and ground state.", "r²SCAN+rVV10 puts Cu's and Ag's filled d levels too high, so such a compound's gap is typically 0.6 to 1.1 eV too narrow, and can close."], "values": {"sites": {"Cs": {"Vzz_1e21_V_per_m2": 2.37, "asymmetry": 0.14, "isotope": "133Cs", "quadrupole_coupling_size_MHz": 0.196, "highest_NQR_line_MHz": 0.042}, "Ag": {"Vzz_1e21_V_per_m2": -5.17, "asymmetry": 0.2}, "Ta": {"Vzz_1e21_V_per_m2": -3.33, "asymmetry": 0.26, "isotope": "181Ta", "quadrupole_coupling_size_MHz": 255, "highest_NQR_line_MHz": 54.4}, "S": {"Vzz_1e21_V_per_m2": 4.61, "asymmetry": 0.29, "Vzz_axis": "towards a neighbouring Ag", "isotope": "33S", "quadrupole_coupling_size_MHz": 7.74, "highest_NQR_line_MHz": 3.92}}}, "structure": {"origin_choice": 2, "cell": {"a": 5.954, "b": 14.031, "c": 24.372}, "sites": [["Cs", "16g", 0.125, 0.125, 0.4452], ["Ag", "8a", 0.125, 0.125, 0.125], ["Ta", "8b", 0.125, 0.125, 0.625], ["S", "32h", 0.0907, 0.2789, 0.9297]], "relaxed_in": "r²SCAN+rVV10", "starting_structure": "a measured one from the Crystallography Open Database"}, "ground_state": {"method": "r²SCAN+rVV10", "program": "dft", "energy_above_hull_meV_per_atom": 0, "magnetic_order": "none"}, "notes_on_the_results": {"notes": ["By Löwdin's projections, S's p orbital along the axis of Vzz holds 1.53 electrons, and the two across it 1.56 each on average. These counts move charge from anions to cations, so they compare only between sites with like neighbours, and to about 0.03 electron. In our tests an imbalance of under 0.2 electron followed the gradient poorly."]}, "run_times": {"this_property": ["r²SCAN+rVV10 single point with electric field gradients (16 atoms, 80 k-points): 12 s on 16 vCPUs (AMD EPYC).", "r²SCAN+rVV10 single point (16 atoms, 80 k-points): 15 s on 16 vCPUs (AMD EPYC).", "Together these used 7.2 vCPU-minutes."]}}